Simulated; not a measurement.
{"formula": "InAsSe3", "space_group": "Cmc2_1", "property": "point defect", "of": {"defect": "Se vacancy", "site": ["Se", "4a", 0, 0.0791, 0.3424]}, "method": {"name": "HSE06 supercell at one k-point, with the atoms held where r²SCAN+rVV10 left them after a search in PBEsol, and corrected for its size", "program": "VASP 6.6.1, with our DFT code for the band gap and the permittivities, and pydefect 0.10.1 for the correction", "known_error": "Seven anion vacancies' levels were 0.5 eV from measured ones on average."}, "notes": ["Charges from +2 to −4 were calculated, in a supercell of 50 atoms whose images lie 10.1 Å apart. There, at one mean-value k-point, away from Γ, VASP relaxed 23 defect structures with PBEsol, and then, with r²SCAN+rVV10, the best at each charge that the defect held. A relaxation stops, often at its first step in the second functional, once it is predicted to gain under 4 meV more in the first or 8 meV in the second, and that gain is counted. One that runs out of steps may have up to 50 meV left. The size correction (after Kumagai and Oba) uses a static permittivity of 11 to 65 by axis. Of three sites it is on the one that is lowest at a charge of +2, by 0.05 and 0.37 eV in PBEsol. Its other charges were started only there, and on another site its levels may differ.", "Only the nearest neighbours are listed, so longer bonds may be left out."], "caution": "Some of these results are doubtful; see the notes after them.", "structure": {"cell": {"a": 3.855, "b": 19.414, "c": 6.598}, "sites": [["In", "4a", 0, 0.162, 0], ["As", "4a", 0, 0.3522, 0.0001], ["Se", "4a", 0, 0.0791, 0.3424], ["Se", "4a", 0, 0.2502, 0.6535], ["Se", "4a", 0, 0.4164, 0.3236]], "relaxed_in": "r²SCAN+rVV10", "starting_structure": "a calculated one from the Alexandria database"}, "values": {"host_band_gap_eV": 1.22, "stable_charges": [2, 0, -2], "further_charges_may_be_stable": true, "transition_levels": [{"charges": "+2/0", "above_valence_band_eV": 1.0, "below_conduction_band_eV": 0.22}, {"charges": "0/-2", "above_valence_band_eV": 1.09, "below_conduction_band_eV": 0.13}]}, "ground_state": {"method": "r²SCAN+rVV10", "program": "our DFT code", "energy_above_hull_meV_per_atom": 4, "magnetic_order": "none"}, "notes_on_the_results": {"notes": ["VASP then ran HSE06 on seven of the defect's structures and on the perfect cell, with the atoms held. Those are the states that were stable in r²SCAN or might become so, and the hybrid hasn't tested any other charge. The valence-band top is the perfect cell's highest level, moved by r²SCAN's step from its k-point to the true top, and the gap of 1.2 eV is HSE06's by our DFT code.", "As the Fermi level rises through the gap, the defect's charge goes from +2 to 0, then −2. (+2/0) lies 1.00 eV above the valence-band top and 0.22 eV below the conduction-band bottom. It takes more than one electron at once (negative U), and there the charge +1 lies 0.21 eV higher by a hydrogen-like estimate. (0/−2) lies 1.09 eV above the valence-band top and 0.13 eV below the conduction-band bottom. It takes more than one electron at once, but there the charge −1 lies 0.01 eV higher, so near that a negative U isn't shown.", "Counting from the valence-band top, the study from r²SCAN+rVV10's energies, in the same gap, has (+2/0) at 0.82 eV; (0/−2) at 0.91 eV.", "At a charge of +2, its 2 nearest As (at first 2.56 Å away) move about 0.3 Å outwards, and its nearest In (at first 2.77 Å away) moves about 0.35 Å outwards. At a charge of 0, its 2 nearest As (at first 2.56 Å away) move about 0.25 Å outwards, and its nearest In (at first 2.77 Å away) moves about 0.9 Å inwards. At a charge of −2, one In atom nearby moves 1.2 Å towards the site, and then has 2 As at 2.94 to 3.00 Å and 4 Se at 2.95 to 3.04 Å.", "That near the conduction-band bottom, and at so high a charge, (0/−2) may not lie in the gap at all, given the error of the correction for the cell's size.", "The remaining notes are on the crystal's structure and ground state.", "The crystal's relaxation moved far from the starting structure.", "At its size, the gap in r²SCAN+rVV10 is typically 20 to 40% too narrow, by our tests, and can be under half the real one."]}, "run_times": {"this_property": ["Our DFT code, r²SCAN single point, 2 runs (10 atoms): 11 s (36 k-points) and 25 s (144 k-points) on 4 vCPUs (AMD EPYC).", "Our DFT code, r²SCAN single point with band energies, 3 runs (10 atoms, 36 k-points): from 12 s (bands at 35 k-points) to 18 s (bands at 66 k-points) on 4 vCPUs (AMD EPYC), summing to 42 s.", "Our DFT code, HSE06 single point with band energies (10 atoms, 80 k-points, bands at 6 k-points): 5.1 min on 16 vCPUs (Intel Xeon).", "Our DFT code, r²SCAN single point with band energies (10 atoms, 135 k-points, bands at 4 k-points): 14 s on 4 vCPUs (Intel Xeon).", "Our DFT code, r²SCAN DFPT Γ-point phonons, permittivity and Born charges with their ground state (10 atoms, 135 k-points, 600-point k-mesh for the density and further k-points of its own for the field's response): 2.2 min on 16 vCPUs (Intel Xeon).", "pydefect, finite-size charge corrections, 33 runs: 1 to 3 s each on 4 vCPUs, summing to 77 s.", "Its runs, timed or not, include those on the perfect crystal, and the semilocal search for the defect's structures."]}}